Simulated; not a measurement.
{"formula": "AgRhTeO6", "space_group": "P-31c", "property": "electric field gradients and quadrupole couplings", "method": {"name": "r²SCAN", "program": "dft", "known_error": "In our tests on 74 crystals, none a known magnet or with a U, 83 quadrupole couplings lay typically 10% from the measured ones, but small ones can be far off, and in four salts with nearly degenerate d orbitals Fe's Mössbauer splittings were mostly 1.6 to 3 times too large."}, "notes": ["The gradients are for atoms at rest. Vzz is the tensor's principal value of largest size. A coupling is the size of eQVzz/h, for the isotope's tabulated quadrupole moment Q (Stone, IAEA, INDC(NDS)-0833, 2021).", "Spin–orbit coupling is left out, which can move the gradients at and beside Te. In our tests it moved some heavy elements' by next to nothing, and Bi's in Bi₂Se₃ by over half.", "The remaining notes are on the crystal's structure and ground state.", "Without a U, r²SCAN can turn an insulating oxide or halide with moments into a metal.", "The magnetic orders were compared without spin–orbit coupling, which is strong on Rh, and can change which is lowest.", "r²SCAN can give a metal moments that are too large, or that the real one lacks, and can choose the wrong order."], "caution": "Some of these results are doubtful; see the notes after them.", "structure": {"cell": {"a": 5.178, "c": 9.551}, "sites": [["Ag", "2b", 0, 0, 0], ["Rh", "2c", "1/3", "2/3", 0.25], ["Te", "2d", "2/3", "1/3", 0.25], ["O", "12i", 0.0029, 0.372, 0.6371]], "relaxed_in": "r²SCAN", "starting_structure": "a calculated one from the Alexandria database"}, "values": {"sites": {"Ag": {"Vzz_1e21_V_per_m2": -3.48, "asymmetry": 0.74}, "Rh": {"Vzz_1e21_V_per_m2": -7.5, "asymmetry": 0.03}, "Te": {"Vzz_1e21_V_per_m2": 6.35, "asymmetry": 0.38}, "O": {"Vzz_1e21_V_per_m2": -11.4, "asymmetry": 0.33, "isotope": "17O", "quadrupole_coupling_size_MHz": 7.07, "highest_NQR_line_MHz": 2.08}}}, "ground_state": {"method": "r²SCAN", "program": "dft", "energy_above_hull_meV_per_atom": 40, "magnetic_order": "antiferromagnetic"}, "notes_on_the_results": {"notes": ["By Löwdin's projections, O's p orbital along the axis of Vzz holds 1.83 electrons, and the two across it 1.56 each on average. These counts move charge from anions to cations, so they compare only between sites with like neighbours, and to about 0.03 electron. In our tests such counts followed large changes of a gradient, but not always those of about 10%.", "At Ag, Rh and Te, a coarser mesh of k-points may change the gradient by up to a quarter, or by 0.04 × 10²¹ V/m² where it is small.", "The gradients are those of the magnetic state, whose order, uneven filling of the orbitals or slight distortion can give a site a gradient or an asymmetry that the structure's symmetry forbids. Where it makes a site's atoms differ, the largest is given. Vzz runs from −11.4 to −10.7 at O. An NQR line leaves out the hyperfine field of that order, which would split it.", "The remaining notes are on the crystal's structure and ground state.", "A distortion to a lower symmetry strains the crystal by up to 2.1% and shifts atoms by up to 0.05 Å, which is averaged out in the structure that is given."]}, "run_times": {"this_property": ["r²SCAN single point with electric field gradients, 2 runs (18 atoms, spin-polarised): 95 s (432 k-points) and 2.5 min (864 k-points) on 16 vCPUs (AMD EPYC).", "r²SCAN single point (18 atoms, 432 k-points, spin-polarised): 89 s on 16 vCPUs (AMD EPYC).", "Together these used 89 vCPU-minutes."]}}